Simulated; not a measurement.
{"formula": "Mg(OH)2", "space_group": "P-3m1", "property": "the electronic and static permittivities, Born charges and optical vibrations at Γ", "method": {"name": "the dielectric response, starting from the crystal as relaxed in r²SCAN0", "program": "our DFT code", "run_in": "r²SCAN0", "as_run": ["Our DFT code calculated the response to a field and the vibrations at Γ by perturbation theory in r²SCAN0, for the relaxed crystal."], "by_quantity": ["birefringence: r²SCAN0, of the electrons alone, at long wavelengths; in size", "refractive index: r²SCAN0, of the electrons alone, at long wavelengths"], "in_general": "Perturbation theory gives the electronic permittivity and, except in most magnets, the Born charges. Where it can't take the ground state's functional, another stands in. Harmonic vibrations give the ions' part. Against measurements, r²SCAN's electronic permittivity was typically 5% off (HSE06's 2%), at worst 31% high or 66% low, and the top frequency 3%. Across 120 crystals, r²SCAN's static permittivity was typically 4% off below 20, and 21% above. Our DFT code gives the electrons' response and force constants. A repeat uses VASP. Our own scripts take slopes where runs give only forces or Berry phases, impose symmetry and sum rules, find the modes, and apply Gonze and Lee's formulas."}, "notes": ["Our DFT code calculated the response to a field and the vibrations at Γ by perturbation theory in r²SCAN0, for the relaxed crystal."], "structure": {"cell": {"a": 3.123, "c": 4.671}, "sites": [["Mg", "1a", 0, 0, 0], ["O", "2d", "1/3", "2/3", 0.2213], ["H", "2d", "1/3", "2/3", 0.4251]], "relaxed_in": "r²SCAN0", "starting_structure": "a measured one from the Crystallography Open Database"}, "values": {"electronic_permittivity": 2.38, "static_permittivity": 6.8, "refractive_index": 1.544, "birefringence": 0.014, "lowest_optical_vibration_at_Γ_in_cm⁻¹": 293, "highest_vibration_at_Γ_without_the_longitudinal_shift_in_cm⁻¹": 3959, "highest_vibration_at_Γ_with_the_longitudinal_shift_in_cm⁻¹": 3978}, "notes_on_the_results": {"notes": ["Electronic permittivity ε∞, with the ions held: 2.37 in the plane of a and b and 2.41 along c, with a mean of 2.38. Well below the gap and above the vibrations, the mean gives a refractive index of 1.544, and the birefringence is 0.014, with the higher index for a field along c.", "Born charges in e, as means over directions: Mg +2.02, O −1.40, H +0.39.", "Static permittivity, with the ions free and the cell held: 8.28 in the plane of a and b and 3.81 along c, with a mean of 6.79. Of the 4.40 that the ions add to the mean, 2.59 comes from the vibration at 428 cm⁻¹ (kinetic energy 91% H), 1.35 from that at 383 cm⁻¹ (58% Mg and 37% O) and 0.46 from that at 502 cm⁻¹ (58% Mg and 40% O). The polar vibrations' mean frequency, weighted by what each adds and taken over inverse squares, is 419 cm⁻¹.", "Optical vibrations at Γ, without the longitudinal shift, in cm⁻¹: 293 (×2), 383* (×2), 428* (×2), 470, 502*, 848 (×2), 3921, 3959*. Those marked * are infrared-active. The lowest one's kinetic energy is 99% O, and the highest one's 94% H. With the field that a long polar wave brings, the highest frequency in any direction is 3978 cm⁻¹."]}, "run_times": {"this_calculation": ["Our DFT code, r²SCAN0 DFPT Γ-point phonons with their ground state (5 atoms, 288 k-points): 1.9 min on 16 vCPUs (Intel Xeon).", "Our DFT code, r²SCAN0 single point (5 atoms, 75 k-points): 27 s on 16 vCPUs (Intel Xeon).", "Our DFT code, r²SCAN0 DFPT permittivity and Born charges with their ground state (5 atoms, 75 k-points): 34 s on 16 vCPUs (Intel Xeon).", "Together these used 46 vCPU-minutes."]}}